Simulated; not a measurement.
{"formula": "Ag2FeGeSe4", "space_group": "Pmn2_1", "property": "altermagnetism and spin splitting", "method": {"name": "r²SCAN", "program": "dft", "known_error": "Its classing of a given order agreed with a second analysis for all 137 antiferromagnets in our tests, so it is as sure as the calculated order and structure."}, "notes": ["The remaining notes are on the crystal's structure and ground state.", "r²SCAN can choose the wrong magnetic order, or give one to a crystal that really has none."], "caution": "The crystal's structure or ground state is in some doubt; see the notes after the results.", "values": {"is_altermagnet": false, "largest_spin_moment_within_a_sphere_μB": 3.3, "best_other_order_less_best_altermagnet_meV_per_magnetic_atom": -7.7}, "structure": {"cell": {"a": 7.965, "b": 7.291, "c": 6.826}, "sites": [["Ag", "4b", 0.2434, 0.1767, 0], ["Fe", "2a", 0, 0.3471, 0.474], ["Ge", "2a", 0, 0.6624, 0.982], ["Se", "2a", 0, 0.367, 0.8324], ["Se", "2a", 0, 0.649, 0.3327], ["Se", "4b", 0.2525, 0.1718, 0.3829]], "relaxed_in": "r²SCAN", "starting_structure": "a calculated one from the Materials Cloud three-dimensional crystals database, as copied in the data set Massive Atomic Diversity"}, "ground_state": {"method": "r²SCAN", "program": "dft", "energy_above_hull_meV_per_atom": 19, "magnetic_order": "antiferromagnetic"}, "notes_on_the_results": {"notes": ["In the calculated order, spins are opposed in half of the Fe–Fe pairs at 5.70 Å and in none at 6.83 Å. The real crystal's pattern can be another.", "It isn't an altermagnet, since a translation takes one spin's atoms to the other's, which makes the two spins' bands the same at every k-point. Of the orders that were searched, the best altermagnet lies 7.7 meV per Fe higher. That compares the best order of each sort on the structure and k-points of the search's rougher runs, and so leaves out what each gains by relaxing.", "The remaining notes are on the crystal's structure and ground state.", "Without a U, the gap in r²SCAN of a compound with moments on an open d shell can be several times too narrow."]}}